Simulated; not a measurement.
{"formula": "BaV2O5(SeO3)", "space_group": "Pnma", "property": "relaxed structure and ground state", "method": {"name": "optB88-vdW", "program": "VASP 6.6.1", "in_general": "The crystal is relaxed with density functional theory in VASP, a plane-wave PAW code, using optB88-vdW, a nonlocal van der Waals functional, with spin. DFT starts from a learned potential's guess (PET-MAD or PET-OMat) where that lies near the starting structure, and from the starting structure too where the guess goes far. A few collinear magnetic orders are tried wherever a moment survives, and the relaxation keeps the starting symmetry unless such an order lowers it. All this is at 0 K, for perfectly ordered crystals, without zero-point energy, spin–orbit coupling or a Hubbard U. VASP gives the energies, forces and stresses, and our own optimiser moves the atoms and the cell, with the stress corrected for the finite cutoff."}, "values": {"volume_Å3_per_atom": 14.13, "density_g_per_cm3": 4.37, "formation_energy_eV_per_atom": -2.363, "band_gap_eV": 1.82, "least_direct_gap_eV": 1.88, "magnetic_order": "none"}, "structure": {"cell": {"a": 13.919, "b": 5.412, "c": 9.004}, "sites": [["Ba", "4c", 0.0784, 0.25, 0.1933], ["V", "4c", 0.2859, 0.25, 0.4384], ["V", "4c", 0.3426, 0.25, 0.0262], ["Se", "4c", 0.1014, 0.25, 0.7758], ["O", "4c", 0.2773, 0.25, 0.1837], ["O", "4c", 0.3014, 0.25, 0.6149], ["O", "4c", 0.4563, 0.25, 0.0763], ["O", "4c", 0.4816, 0.25, 0.7397], ["O", "8d", 0.1109, 0.0021, 0.9059], ["O", "8d", 0.191, 0.0138, 0.418]], "relaxed_in": "optB88-vdW", "starting_structure": "a measured one from the Crystallography Open Database", "before_relaxation": {"space_group": "Pnma", "cell": {"a": 13.929, "b": 5.379, "c": 8.985}, "sites": [["Ba", "4c", 0.0768, 0.25, 0.1924], ["V", "4c", 0.2851, 0.25, 0.4332], ["V", "4c", 0.3419, 0.25, 0.0232], ["Se", "4c", 0.1009, 0.25, 0.779], ["O", "4c", 0.2772, 0.25, 0.18], ["O", "4c", 0.3011, 0.25, 0.6082], ["O", "4c", 0.4542, 0.25, 0.073], ["O", "4c", 0.4826, 0.25, 0.74], ["O", "8d", 0.1099, 0.0047, 0.9034], ["O", "8d", 0.1913, 0.0127, 0.4135]]}}, "measured": ["Measured at an unlisted temperature: a = 13.929 Å, b = 5.379 Å and c = 8.985 Å (Yeon et al., Inorganic Chemistry, 2011; COD 4327889). The relaxed volume is 0.8% larger. In the measured cell, the relaxed fractional coordinates put every atom within 0.06 Å of its measured place."], "notes_on_the_results": {"notes": ["Relaxed BaV₂O₅(SeO₃): space group Pnma, 48 atoms in the primitive cell, 14.13 Å³ per atom, 4.37 g/cm³", "Neighbours: Ba has 12 O at 2.68 to 3.26 Å. V1 has 6 O (1 at 1.60, 4 at 1.85 to 2.00 and 1 at 2.30 Å) [VO₆ octahedron, uneven bonds, angles 82 to 101°]. V2 has 4 O (1 at 1.65, 1 at 1.68 and 2 at 1.79 Å) [VO₄ tetrahedron, angles 106 to 114°]. Se has 3 O (1 at 1.67 and 2 at 1.79 Å) [SeO₃ trigonal pyramid]. O1 has 2 V at 1.68 and 2.30 Å (144° apart) and 1 Ba at 2.77 Å. O2 has 1 V at 1.60 Å and 2 Ba at 3.26 Å. O3 has 1 V at 1.65 Å and 1 Ba at 2.68 Å. O4 has 1 Se at 1.67 Å and 2 Ba at 2.86 Å. O5 has 1 Se at 1.79 Å, 1 V at 2.00 Å (Se–O–V 131°) and 2 Ba at 2.95 and 3.10 Å. O6 has 2 V at 1.79 and 1.85 Å (133° apart) and 1 Ba at 2.86 Å. The shortest V–V distance is 3.34 Å and Ba–V 3.64 Å.", "DFT ends in this structure both from the starting structure and from a learned potential's guess.", "Formation energy: −2.363 eV per atom, from bcc Ba (space group Im-3m), bcc V (space group Im-3m), trigonal Se (space group P3_121) and O₂ molecules.", "Magnetism: no moments survive from a start with parallel spins.", "Band gap (optB88-vdW): 1.82 eV, indirect, from the zone-boundary point k = (0, 0.5, 0.5) to Γ. The least direct gap is 1.88 eV, at Γ. Here k is in the reciprocal axes of the conventional cell."]}, "run_times": {"this_calculation": ["The learned potential PET-OMat, first guess at the structure, which DFT may not use (48 atoms): 17 s on 4 vCPUs (AMD EPYC).", "VASP, optB88-vdW single point, 3 runs (48 atoms): from 6.7 min to 13 min (both of those: 8 k-points, spin-polarised, light settings) on 32 vCPUs, summing to 30 min.", "The learned potential PET-OMat, finite-difference Hessian to precondition DFT's relaxation, 2 runs (48 atoms): 10 to 12 s each on 4 vCPUs (Intel Xeon).", "VASP, optB88-vdW relaxation, 2 runs (48 atoms, 6 steps): 15 min (6 k-points) and 21 min (8 k-points) on 32 vCPUs (Intel Xeon).", "VASP, optB88-vdW single point with band energies (48 atoms, 16 k-points, bands at 57 k-points): 34 min on 32 vCPUs (Intel Xeon).", "Together these used 54 vCPU-hours."]}}